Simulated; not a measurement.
{"formula": "SrAg2Al2", "space_group": "P4/nmm", "property": "plasma frequency and Fermi velocity", "method": {"name": "r²SCAN", "program": "The DFT code and BoltzTraP2 26.3.1", "known_error": "In our tests on 28 metals, its plasma frequencies missed the measured ones by 13% in the median and were mostly too high, most of all in the magnets Fe and FeSn, at 1.7 and 2.6 times the measured."}, "notes": ["BoltzTraP2 interpolated the bands from 594 irreducible k-points. The sums over the Fermi surface are at 300 K, without spin–orbit coupling. The plasma frequency is Drude's, unscreened. All electrons are taken to have one mean free path λ, which isn't calculated. Correlations that make electrons heavier are left out."], "values": {"plasma_frequency_eV": 5.32, "rms_fermi_velocity_1e5_m_per_s": 7.24, "resistivity_times_mean_free_path_1e-16_ohm_m2": 13.2, "lowest_plasma_frequency_eV": 4.4, "highest_plasma_frequency_eV": 5.73, "resistivity_times_mean_free_path_along_best_axis_1e-16_ohm_m2": 10.9, "resistivity_times_mean_free_path_along_worst_axis_1e-16_ohm_m2": 23.1}, "structure": {"origin_choice": 2, "cell": {"a": 4.485, "c": 10.929}, "sites": [["Sr", "2c", 0.25, 0.25, 0.2499], ["Ag", "2a", 0.75, 0.25, 0], ["Ag", "2c", 0.25, 0.25, 0.6322], ["Al", "2b", 0.75, 0.25, 0.5], ["Al", "2c", 0.25, 0.25, 0.8753]], "relaxed_in": "r²SCAN", "starting_structure": "a calculated one from the Alexandria database"}, "ground_state": {"method": "r²SCAN", "program": "dft", "energy_above_hull_meV_per_atom": 46, "magnetic_order": "none"}, "notes_on_the_results": {"notes": ["The plasma frequency is 5.73 eV in the ab plane and 4.40 along c, with a root mean square of 5.32. On their own k-mesh, these sums have 0.46 states per eV and atom at the Fermi level.", "The resistivity times λ is 10.9 × 10⁻¹⁶ Ω m² in the ab plane and 23.1 along c, with a harmonic mean of 13.2."]}, "run_times": {"this_property": ["r²SCAN single point with band energies (10 atoms, 196 k-points, bands at 50 k-points): 16 s on 4 vCPUs (AMD EPYC).", "r²SCAN single point with band energies, 6 runs (10 atoms, 196 k-points): from 8 s (bands at 105 k-points) to 19 s (bands at 594 k-points) on 16 vCPUs (AMD EPYC), summing to 80 s.", "BoltzTraP2, band interpolation and Boltzmann transport, 4 runs (10 atoms, 8 bands): from 7 s (50 irreducible k-points) to 9 s (594 irreducible k-points) on 4 vCPUs (AMD EPYC), summing to 32 s.", "Together these used 25 vCPU-minutes."]}}